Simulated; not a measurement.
{"formula": "Ba3SrCo4O12", "space_group": "Pmm2", "property": "infrared spectrum", "method": {"name": "r²SCAN+U (U = 2.3 eV on Co), from the harmonic vibrations at Γ and the Born charges, with those charges from Berry phases, and with the electronic permittivity in HSE06", "program": "dft", "known_error": "In our tests of r²SCAN on 200 measured infrared and Raman lines of 41 crystals, half of the frequencies were within 1.6% and nine in ten within 7%, soft ones worst, but no intensity was compared with a measurement; none of those tests was on a magnet."}, "notes": ["In our tests HSE06's electronic permittivity was 5% below the measured one in MnO, and 7 to 25% below PBEsol+U's in four oxides.", "By symmetry, the optical modes are 6A2, seen in Raman spectra alone; and 19A1 + 15B1 + 17B2, seen in both Raman and infrared spectra.", "Only a few kinds of bond are examined in naming a mode's motion, so it may also stretch others.", "The magnetic order has less symmetry than the atoms, and the modes are averaged over its domains, so any splitting that it causes is left out.", "The lines are at their harmonic, transverse frequencies, and a negative one is imaginary. Stability away from Γ wasn't calculated. Intensities are areas, averaged over directions and for a mole of the formula as it's written. A relative one has the largest as 100, and is null where symmetry forbids the line. Brackets give the direction of the field that is absorbed. Only the main shares of the kinetic energy are given.", "The remaining notes are on the crystal's structure and ground state.", "In our tests on oxides, the gap in r²SCAN with a U missed measured ones by 0.5 eV on average, and was about as often too wide as too narrow.", "r²SCAN+U can choose the wrong magnetic order, or give one to a crystal that really has none."], "caution": "Some of these results are doubtful; see the notes after them.", "structure": {"cell": {"a": 4.749, "b": 5.611, "c": 9.705}, "sites": [["Ba", "1a", 0, 0, 0], ["Ba", "1b", 0, 0.5, 0.4976], ["Ba", "1c", 0.5, 0, 0.6665], ["Sr", "1d", 0.5, 0.5, 0.1645], ["Co", "2e", 0.2498, 0, 0.329], ["Co", "2f", 0.2498, 0.5, 0.8365], ["O", "1a", 0, 0, 0.4804], ["O", "1b", 0, 0.5, 0.9872], ["O", "1c", 0.5, 0, 0.1788], ["O", "1d", 0.5, 0.5, 0.6859], ["O", "2g", 0, 0.2236, 0.2552], ["O", "2g", 0, 0.2785, 0.7605], ["O", "2h", 0.5, 0.2249, 0.4013], ["O", "2h", 0.5, 0.28, 0.9133]], "relaxed_in": "r²SCAN+U (U = 2.3 eV on Co)", "starting_structure": "a calculated one from the Materials Project"}, "values": {"infrared_active_lines": 51, "strongest_line_cm-1": null, "as_calculated_for_the_unstable_structure": {"strongest_line_cm-1": 459, "its_intensity_km_per_mol": 3378, "total_intensity_km_per_mol": 12541, "highest_polar_longitudinal_frequency_cm-1": 696, "lines": [{"frequency_cm-1": -197, "symmetry": "A2", "relative_intensity": null, "raman_active": true, "kinetic_energy": "O 100%", "motion": "stretches Co–O"}, {"frequency_cm-1": -181, "symmetry": "A2", "relative_intensity": null, "raman_active": true, "kinetic_energy": "O 100%", "motion": "stretches Co–O"}, {"frequency_cm-1": -35, "symmetry": "B1 (∥ a)", "relative_intensity": 5, "raman_active": true, "kinetic_energy": "Co 35%, O 32%, Sr 30%"}, {"frequency_cm-1": -20, "symmetry": "B1 (∥ a)", "relative_intensity": 6, "raman_active": true, "kinetic_energy": "Co 33%, Sr 33%, O 30%"}, {"frequency_cm-1": 51, "symmetry": "B1 (∥ a)", "relative_intensity": 3, "raman_active": true, "kinetic_energy": "Ba 76%"}, {"frequency_cm-1": 63, "symmetry": "B1 (∥ a)", "relative_intensity": 1, "raman_active": true, "kinetic_energy": "Ba 89%"}, {"frequency_cm-1": 78, "symmetry": "B1 (∥ a)", "relative_intensity": 0, "raman_active": true, "kinetic_energy": "Ba 84%"}, {"frequency_cm-1": 78, "symmetry": "B2 (∥ b)", "relative_intensity": 0, "raman_active": true, "kinetic_energy": "Ba 57%, Sr 19%"}, {"frequency_cm-1": 90, "symmetry": "B2 (∥ b)", "relative_intensity": 0, "raman_active": true, "kinetic_energy": "Ba 33%, Sr 30%, Co 22%"}, {"frequency_cm-1": 100, "symmetry": "A1 (∥ c)", "relative_intensity": 0, "raman_active": true, "kinetic_energy": "Ba 76%, Sr 23%"}, {"frequency_cm-1": 109, "symmetry": "B2 (∥ b)", "relative_intensity": 3, "raman_active": true, "kinetic_energy": "Ba 53%, Sr 37%"}, {"frequency_cm-1": 120, "symmetry": "A1 (∥ c)", "relative_intensity": 4, "raman_active": true, "kinetic_energy": "Ba 56%, Sr 38%"}, {"frequency_cm-1": 130, "symmetry": "B2 (∥ b)", "relative_intensity": 8, "raman_active": true, "kinetic_energy": "Ba 53%, O 26%, Co 18%"}, {"frequency_cm-1": 142, "symmetry": "A1 (∥ c)", "relative_intensity": 17, "raman_active": true, "kinetic_energy": "Ba 52%, Co 26%, O 22%"}, {"frequency_cm-1": 148, "symmetry": "B2 (∥ b)", "relative_intensity": 9, "raman_active": true, "kinetic_energy": "O 51%, Ba 30%, Co 19%"}, {"frequency_cm-1": 156, "symmetry": "B2 (∥ b)", "relative_intensity": 0, "raman_active": true, "kinetic_energy": "O 65%, Ba 22%"}, {"frequency_cm-1": 160, "symmetry": "A1 (∥ c)", "relative_intensity": 1, "raman_active": true, "kinetic_energy": "Ba 68%, Sr 29%"}, {"frequency_cm-1": 168, "symmetry": "A1 (∥ c)", "relative_intensity": 0, "raman_active": true, "kinetic_energy": "Co 62%, O 36%"}, {"frequency_cm-1": 193, "symmetry": "B2 (∥ b)", "relative_intensity": 0, "raman_active": true, "kinetic_energy": "O 96%"}, {"frequency_cm-1": 266, "symmetry": "B1 (∥ a)", "relative_intensity": 0, "raman_active": true, "kinetic_energy": "Co 91%"}, {"frequency_cm-1": 270, "symmetry": "B1 (∥ a)", "relative_intensity": 0, "raman_active": true, "kinetic_energy": "Co 91%"}, {"frequency_cm-1": 302, "symmetry": "B2 (∥ b)", "relative_intensity": 0, "raman_active": true, "kinetic_energy": "O 98%"}, {"frequency_cm-1": 309, "symmetry": "A2", "relative_intensity": null, "raman_active": true, "kinetic_energy": "Co 75%, O 25%"}, {"frequency_cm-1": 311, "symmetry": "A2", "relative_intensity": null, "raman_active": true, "kinetic_energy": "Co 76%, O 24%"}, {"frequency_cm-1": 315, "symmetry": "B2 (∥ b)", "relative_intensity": 0, "raman_active": true, "kinetic_energy": "O 100%"}, {"frequency_cm-1": 325, "symmetry": "B2 (∥ b)", "relative_intensity": 0, "raman_active": true, "kinetic_energy": "O 99%"}, {"frequency_cm-1": 336, "symmetry": "B2 (∥ b)", "relative_intensity": 0, "raman_active": true, "kinetic_energy": "O 100%"}, {"frequency_cm-1": 348, "symmetry": "B1 (∥ a)", "relative_intensity": 0, "raman_active": true, "kinetic_energy": "O 100%", "motion": "stretches Co–O"}, {"frequency_cm-1": 354, "symmetry": "B1 (∥ a)", "relative_intensity": 0, "raman_active": true, "kinetic_energy": "O 100%", "motion": "stretches Co–O"}, {"frequency_cm-1": 357, "symmetry": "A1 (∥ c)", "relative_intensity": 0, "raman_active": true, "kinetic_energy": "O 99%"}, {"frequency_cm-1": 389, "symmetry": "A1 (∥ c)", "relative_intensity": 0, "raman_active": true, "kinetic_energy": "O 99%"}, {"frequency_cm-1": 417, "symmetry": "B2 (∥ b)", "relative_intensity": 0, "raman_active": true, "kinetic_energy": "O 93%"}, {"frequency_cm-1": 420, "symmetry": "A1 (∥ c)", "relative_intensity": 0, "raman_active": true, "kinetic_energy": "O 81%, Co 19%"}, {"frequency_cm-1": 421, "symmetry": "B2 (∥ b)", "relative_intensity": 2, "raman_active": true, "kinetic_energy": "O 93%"}, {"frequency_cm-1": 423, "symmetry": "B1 (∥ a)", "relative_intensity": 54, "raman_active": true, "kinetic_energy": "O 82%, Co 18%", "motion": "stretches Co–O"}, {"frequency_cm-1": 427, "symmetry": "B1 (∥ a)", "relative_intensity": 0, "raman_active": true, "kinetic_energy": "O 77%, Co 23%", "motion": "stretches Co–O"}, {"frequency_cm-1": 428, "symmetry": "A1 (∥ c)", "relative_intensity": 0, "raman_active": true, "kinetic_energy": "O 80%, Co 20%"}, {"frequency_cm-1": 450, "symmetry": "B2 (∥ b)", "relative_intensity": 0, "raman_active": true, "kinetic_energy": "O 100%", "motion": "stretches Co–O"}, {"frequency_cm-1": 450, "symmetry": "A2", "relative_intensity": null, "raman_active": true, "kinetic_energy": "O 76%, Co 24%", "motion": "stretches Co–O"}, {"frequency_cm-1": 454, "symmetry": "A2", "relative_intensity": null, "raman_active": true, "kinetic_energy": "O 76%, Co 24%", "motion": "stretches Co–O"}, {"frequency_cm-1": 459, "symmetry": "B1 (∥ a)", "relative_intensity": 100, "raman_active": true, "kinetic_energy": "O 64%, Co 36%", "motion": "stretches Co–O"}, {"frequency_cm-1": 461, "symmetry": "B1 (∥ a)", "relative_intensity": 54, "raman_active": true, "kinetic_energy": "O 68%, Co 32%", "motion": "stretches Co–O"}, {"frequency_cm-1": 469, "symmetry": "B2 (∥ b)", "relative_intensity": 0, "raman_active": true, "kinetic_energy": "O 100%", "motion": "stretches Co–O"}, {"frequency_cm-1": 479, "symmetry": "A1 (∥ c)", "relative_intensity": 0, "raman_active": true, "kinetic_energy": "Co 52%, O 48%"}, {"frequency_cm-1": 485, "symmetry": "A1 (∥ c)", "relative_intensity": 1, "raman_active": true, "kinetic_energy": "O 52%, Co 48%"}, {"frequency_cm-1": 530, "symmetry": "A1 (∥ c)", "relative_intensity": 0, "raman_active": true, "kinetic_energy": "O 100%", "motion": "stretches Co–O"}, {"frequency_cm-1": 538, "symmetry": "B1 (∥ a)", "relative_intensity": 0, "raman_active": true, "kinetic_energy": "O 100%", "motion": "stretches Co–O"}, {"frequency_cm-1": 541, "symmetry": "B1 (∥ a)", "relative_intensity": 0, "raman_active": true, "kinetic_energy": "O 100%", "motion": "stretches Co–O"}, {"frequency_cm-1": 558, "symmetry": "A1 (∥ c)", "relative_intensity": 0, "raman_active": true, "kinetic_energy": "O 99%", "motion": "stretches Co–O"}, {"frequency_cm-1": 600, "symmetry": "A1 (∥ c)", "relative_intensity": 47, "raman_active": true, "kinetic_energy": "O 63%, Co 37%", "motion": "stretches Co–O"}, {"frequency_cm-1": 617, "symmetry": "A1 (∥ c)", "relative_intensity": 0, "raman_active": true, "kinetic_energy": "O 57%, Co 43%", "motion": "stretches Co–O"}, {"frequency_cm-1": 632, "symmetry": "B2 (∥ b)", "relative_intensity": 13, "raman_active": true, "kinetic_energy": "O 62%, Co 38%", "motion": "stretches Co–O"}, {"frequency_cm-1": 633, "symmetry": "B2 (∥ b)", "relative_intensity": 35, "raman_active": true, "kinetic_energy": "O 63%, Co 37%", "motion": "stretches Co–O"}, {"frequency_cm-1": 649, "symmetry": "A1 (∥ c)", "relative_intensity": 0, "raman_active": true, "kinetic_energy": "O 75%, Co 25%", "motion": "stretches Co–O"}, {"frequency_cm-1": 653, "symmetry": "A1 (∥ c)", "relative_intensity": 0, "raman_active": true, "kinetic_energy": "O 94%", "motion": "stretches Co–O"}, {"frequency_cm-1": 659, "symmetry": "A1 (∥ c)", "relative_intensity": 0, "raman_active": true, "kinetic_energy": "O 94%", "motion": "stretches Co–O"}, {"frequency_cm-1": 667, "symmetry": "A1 (∥ c)", "relative_intensity": 0, "raman_active": true, "kinetic_energy": "O 74%, Co 26%", "motion": "stretches Co–O"}]}}, "ground_state": {"method": "r²SCAN+U", "program": "dft", "energy_above_hull_meV_per_atom": 11, "magnetic_order": "antiferromagnetic", "kind_of_order_is_decided_in_this_method": false}, "notes_on_the_results": {"notes": ["No line or strength counts as a value, since the structure is unstable.", "The Born charges, as means over directions and each element's atoms, are 3.04 for Ba, 2.88 for Sr, 2.85 for Co and −1.95 for O. A line's dipole needn't follow from the mean Born charges, since their principal values run from 1.46 to 5.53 for Co and from −2.96 to −0.86 for O.", "An imaginary frequency means that in r²SCAN+U the crystal would distort along that vibration. Moving the atoms along the vibration at 197i cm⁻¹ would lower the space group to P2.", "The remaining notes are on the crystal's structure and ground state.", "The magnetic order is undecided, since the lowest states are too close to rank with confidence.", "The gap depends on the order: in r²SCAN+U and on the same k-points, another state, with a net moment of 4.0 μB per formula unit, has a gap that is 0.10 eV narrower."]}, "run_times": {"this_property": ["r²SCAN+U finite-difference Γ-point phonons with their ground state (40 atoms, 36 k-points, spin-polarised): 78 min on 16 vCPUs (AMD EPYC).", "r²SCAN+U single point with Berry-phase polarisation, 77 runs (40 atoms, 54 k-points, spin-polarised): 32 s to 2.3 min each on 16 vCPUs (AMD EPYC), summing to 1.9 h.", "HSE06 single point (40 atoms, 8 k-points, spin-polarised): 46 min on 16 vCPUs (AMD EPYC).", "HSE06 DFPT permittivity and Born charges with their ground state (40 atoms, 8 k-points, further k-points of its own for the field's response, spin-polarised): 13 min on 32 vCPUs (AMD EPYC).", "Together these used 70 vCPU-hours."]}}